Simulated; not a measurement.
{"title": "Diffusion of Nb through OsAl, by Os vacancies", "series": ["Guests in OsAl, on the Os site", "Nb in intermetallic compounds, on a host atom's site"], "method": "Plane-wave PAW DFT in our DFT code, in a neutral periodic cell of the ideal crystal, of fixed size, at 0 K, with no zero-point energy or spin–orbit coupling. The learned potential PET-MAD-S 1.6 proposed starting structures, and gives none of the values. r²SCAN relaxed them with quicker settings: a 2×2×2 k-mesh, a smearing of 0.2 eV, coarser grids, larger cores for a host's late metals, and plane waves that fade out around 390 eV. r²SCAN's energies are single points at those structures, on a 5×5×5 mesh (interpolated from a coarser one) with that cutoff at 570 eV and a search for lower electronic and magnetic states, and are extrapolated from a smearing of 0.1 eV to none. PBEsol, RPBE and optB86b-vdW gave single points on the coarse mesh, with spin only where r²SCAN has moments and with those structures stretched to each one's own lattice, and take r²SCAN's correction for the mesh. As a second code, VASP repeated r²SCAN's single points on the coarse mesh, at 600 eV and with its own PAW datasets, and takes the same correction. It's left out where its run seems to have lost the guest's moment, or didn't converge.", "search": "The potential found 8 forms and tried 54 paths between them. r²SCAN then made 8 relaxations, screened the saddles that could matter by single points, and made 6 climbing-image elastic bands, from bent starts. No saddle's vibrations were calculated. The search allows one vacancy, within 5.4 Å of the guest, and at most one host atom on a wrong site, so it leaves out clusters of vacancies. This is diffusion through the perfect lattice, while in a real film grain boundaries are often much faster.", "definitions": "The migration barrier is the highest saddle of the lowest path found on which the guest can travel without end, over the defect's lowest form. The pair has to travel as a whole, so the vacancy must also get round the guest, or leave it and come back. A binding energy is positive where the two attract. The activation energies are the highest saddle over the lone guest on its site, with and without the cost of making the vacancy, and hold at low temperature while few guests are paired. But where a vacancy costs less than the binding energy, most guests on these sites are paired in equilibrium, so the one with equilibrium vacancies counts from the pair, and equals the migration barrier. Clusters aren't allowed for. A guest that prefers another sort of site has to pay that difference too. A removed host atom goes to a reservoir at either of two limits. Each is where the host meets that pure element (hexagonal close-packed Os; face-centred cubic Al) or, if that comes first, where the other element's vacancies cost nothing. Each method has its own limits, which are named as in r²SCAN. These are outer bounds, which ignore antisites, the host's other compounds and any that the guest would form. A relaxation volume is by how much the defect would swell a free crystal, and directions are on the conventional cell's three axes.", "known_errors": "Against measurements, the main method's activation energies with equilibrium vacancies, taken at a pure element's chemical potential or midway between the two and not at these records' narrower limits, were 51% off on average (2.25 eV, and at worst 101% too high, for Mo in MoSi₂) for 10 cases in TiC, ZrC, NbC, NiAl, MoSi₂, TiSi₂, CoSi₂ and TiN, and 9 were too high. That misses our mark for the values. The other functionals erred alike. The cell's size and the search's limits explain a part. The rest, which wasn't tested, is probably that real samples are off stoichiometry, and diffuse by clusters of defects or along boundaries. So diffusion in a real film may be many decades faster. The barrier wasn't checked apart from the other terms. In tests, a final mesh 1.6 times as dense moved 9 barriers by 0.01 eV on average (0.4% of their size, and 0.03 eV at most), and 21 vacancies' formation energies by 0.03 eV on average (1.4% of their size, and 0.13 eV at most). Cells of twice the size moved 14 barriers by 0.09 eV on average (3.0% of their size, and 0.39 eV at most), and 12 vacancies' formation energies by 0.07 eV on average (2.3% of their size, and 0.29 eV at most). VASP in our DFT code's place moved 7 barriers by 0.01 eV on average (0.3% of their size, and 0.02 eV at most), and 4 vacancies' formation energies by 0.01 eV on average (0.3% of their size, and 0.02 eV at most). The search can miss a lower path or form. Of 53 routes that a test searched again, twice as hard and with other potentials, 4 ended with a saddle or a resting form over 0.1 eV lower, and 2 with one that much higher, by up to 23% of the barrier. Binding energies are less sure in proportion. The denser mesh moved 7 of them by 0.03 eV on average (9% of their size, and 0.06 eV at most), and the larger cells moved 10 by 0.04 eV (10%, and 0.14 eV at most).", "doubts": ["Some of these results are doubtful; see the notes after them."], "host": {"name": "OsAl", "structure": "CsCl type", "space_group": "Pm-3m (221)", "r²SCAN lattice constants, Å": [2.998, 2.998, 2.998], "r²SCAN bulk modulus, GPa": 253, "supercell": "108 sites, at least 12.72 Å from their images", "formation energy, eV per atom": {"r²SCAN": -0.44, "PBEsol": -0.35, "RPBE": -0.36, "optB86b-vdW": -0.37, "r²SCAN in VASP": -0.45}, "r²SCAN mean Bader charges, e": {"Os": -2.29, "Al": 2.29}, "r²SCAN chemical potentials, in eV from the pure elements'": {"Os-rich": {"Os": 0.0, "Al": -0.89}, "Al-rich": {"Os": -0.89, "Al": 0.0}}}, "values": {"migration barrier, eV": {"PBEsol": 3.67, "RPBE": 3.38, "optB86b-vdW": 3.43, "r²SCAN in VASP": 3.61}, "vacancy's formation energy, eV": {"against pure Os": {"r²SCAN": 1.46, "PBEsol": 1.39, "RPBE": 1.25, "optB86b-vdW": 1.36, "r²SCAN in VASP": 1.5}, "Os-rich": {"r²SCAN": 1.46, "PBEsol": 1.39, "RPBE": 1.25, "optB86b-vdW": 1.36, "r²SCAN in VASP": 1.5}, "Al-rich": {"r²SCAN": 0.57, "PBEsol": 0.69, "RPBE": 0.53, "optB86b-vdW": 0.63, "r²SCAN in VASP": 0.59}}, "activation energy with equilibrium vacancies, eV": {"Os-rich": {"PBEsol": 4.32, "RPBE": 3.91, "optB86b-vdW": 4.09, "r²SCAN in VASP": 4.24}, "Al-rich": {"PBEsol": 3.67, "RPBE": 3.38, "optB86b-vdW": 3.43, "r²SCAN in VASP": 3.61}}, "r²SCAN binding energy of a pair 5.19 Å apart, partly with the quicker settings, eV": 0.13, "the path's highest hop that moves the guest": {"in which": "an atom of Al moves 2.55 Å and the guest moves 2.38 Å", "its top over the lowest pair, eV": {"r²SCAN": 2.15, "PBEsol": 2.04, "RPBE": 1.94, "optB86b-vdW": 1.99, "r²SCAN in VASP": 2.14}}, "directions": "That barrier is for travel in all three dimensions."}, "rates": {"about": "Each is log₁₀ of a rate in s⁻¹, as ν exp(−E/kT) with that functional's energy. ν is 2.8 THz, the frequency in a sine-shaped well of the limiting hop's r²SCAN height, length and mass. That leaves out the entropy and the number of equivalent hops, which can add two or more decades, and an error of 0.1 eV is 0.75 decades at 400 °C.", "one pair's passages over the highest saddle": {"100 °C": {"r²SCAN": -36.6, "PBEsol": -37.1, "RPBE": -33.2, "optB86b-vdW": -33.9}, "400 °C": {"r²SCAN": -14.8, "PBEsol": -15.0, "RPBE": -12.9, "optB86b-vdW": -13.2}, "800 °C": {"r²SCAN": -4.6, "PBEsol": -4.8, "RPBE": -3.4, "optB86b-vdW": -3.7}}}, "the lowest form, in r²SCAN": {"form": "The guest is on a site of Al, 0.1 Å from its centre. Empty or shared site: Os (2.5 Å from the guest). An atom of Al (2.8 Å from the guest) stands on a site of Os.", "guest's nearest atoms' distances, Å": {"Os": [2.58, 2.62, 2.62, 2.66, 2.66, 2.67], "Al": [2.75, 2.93, 2.94, 2.99, 3.04, 3.1, 3.1]}, "guest's Bader charge, e": 1.3, "guest's Bader volume, Å³": 12.7, "guest's moment, μB": 0.0, "relaxation volume, Å³": 5.1, "atoms around the guest (x y z from it, Å)": "Os 1.56 1.45 -1.45; Os -1.50 -1.60 -1.43; Os -1.50 1.43 1.61; Os 1.56 1.46 1.58; Os 1.56 -1.58 -1.46; Os 1.50 -1.56 1.57; Al -1.53 -1.61 1.62; Al 0.02 -0.05 -2.93; Al 0.02 2.94 0.06; Al -2.99 0.01 -0.01; Al 3.04 -0.07 0.08; Al 0.09 -0.01 3.10; Al 0.09 -3.10 0.02"}, "the highest saddle, in r²SCAN": {"on a hop in which": "an atom of Os moves 3.05 Å", "that atom's nearest atoms' distances, Å": {"Al": [2.4, 2.4, 2.4, 2.41]}, "guest's nearest atoms' distances, Å": {"Os": [2.62, 2.78, 2.92, 2.95, 2.96], "Al": [2.7, 2.71, 2.71, 2.71, 2.79, 2.79, 2.8, 2.8]}, "guest's Bader charge, e": 0.85, "guest's Bader volume, Å³": 14.5, "guest's moment, μB": 0.0, "relaxation volume, Å³": 9.5, "atoms around the guest (x y z from it, Å)": "Os 0.00 0.04 -2.62; Al 1.62 -1.61 -1.44; Al -1.63 -1.61 -1.44; Al 1.64 1.65 -1.40; Al -1.64 1.64 -1.40; Os 0.00 -2.78 0.20; Al 1.73 1.58 1.53; Al -1.73 1.57 1.53; Al 1.57 -1.49 1.77; Al -1.58 -1.49 1.77; Os 0.00 2.92 0.16; Os 2.95 -0.02 0.13; Os -2.96 -0.02 0.13"}, "path": {"about": "Energies here are r²SCAN's with the quicker settings, over form A, which is the lowest with the final ones. These hops can be repeated without end, and each round advances the guest by 2.12 Å along [1 -1 0] on average.", "forms": {"A": {"energy, eV": 0.0, "form": "The guest is on a site of Al, 0.1 Å from its centre. Empty or shared site: Os (2.5 Å from the guest). An atom of Al (2.8 Å from the guest) stands on a site of Os."}, "B": {"energy, eV": 0.72, "form": "The guest is on a site of Os, 0.12 Å from its centre. Empty site: Os (4.1 Å from the guest)."}, "C": {"energy, eV": 0.74, "form": "The guest is on a site of Os, 0.23 Å from its centre. Empty site: Os (3.2 Å from the guest)."}}, "hops": [{"from": "A", "to": "B", "in which": "an atom of Al moves 2.55 Å and the guest moves 2.38 Å", "top, eV": 2.15}, {"from": "B", "to": "C", "in which": "an atom of Os moves 3.05 Å", "top, eV": 3.56}, {"from": "C", "to": "B", "in which": "an atom of Os moves 3.05 Å", "top, eV": 3.56}, {"from": "B", "to": "A", "in which": "an atom of Al moves 2.55 Å and the guest moves 2.38 Å", "top, eV": 2.15}, {"from": "A", "to": "A", "in which": "an atom of Al moves 2.54 Å and an atom of Al moves 2.54 Å", "top, eV": 1.63}]}, "notes_on_the_results": {"doubts": ["A host atom's hop limits the path, and atoms can take wrong sites well under its top. Cycles with two host atoms on wrong sites weren't tried, so the barrier is an upper bound.", "The host's atoms are arranged otherwise in the lowest pair than round the lone vacancy. The other methods take r²SCAN's choice for each, which may itself make their binding energies differ."]}, "run_times": ["r²SCAN relaxation of the perfect supercell, in our DFT code (108 atoms): 31 s on 16 vCPUs (AMD EPYC).", "r²SCAN single points at the full cutoff, on the fine mesh with a search for lower electronic states, and on the coarse mesh, in our DFT code, 7 runs (107 to 108 atoms): 37 to 70 s each on one H100.", "single points in PBEsol, RPBE, optB86b-vdW, in our DFT code, 4 runs (107 to 108 atoms): 11 to 35 s each on one H100.", "relaxations of a reference crystal or molecule in each functional, in our DFT code, 8 runs (1 to 2 atoms): 6 to 20 s each on 8 vCPUs (AMD EPYC).", "a search for forms and paths with the learned potential PET-MAD-S 1.6, which only proposes structures (107 atoms): 843 s on 8 vCPUs (AMD EPYC).", "a stretch of the search for the lowest path, which is many r²SCAN relaxations and elastic bands, in our DFT code (107 atoms): 131 s on one H100.", "a search for single sites' forms with the learned potential PET-MAD-S 1.6, which only proposes structures, 2 runs (107 to 108 atoms): 65 to 306 s each on 4 vCPUs (Intel Xeon).", "r²SCAN relaxations of one site, in our DFT code, 2 runs (107 to 108 atoms): 28 to 148 s each on 8 vCPUs (AMD EPYC, AMD EPYC 9755)."]}